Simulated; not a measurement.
{"formula": "SrRu2IrGa4", "space_group": "R-3m", "property": "relaxed structure and formation energy", "method": {"name": "r²SCAN", "program": "dft", "known_error": "On alloys and other crystals with few anions or none in our tests, it missed measured formation enthalpies by 0.05 eV per atom and volumes by 1.5% on average. Its competing phases and elements may have used any of our builds. Put on one zero, their energies agreed within 0.13 meV per atom in nine of ten, but about one magnetic run in fifty ended in another state."}, "notes": ["A learned potential took the relaxation's first steps, and DFT finished it. No distortion of lower symmetry was looked for, except any that an order of spins or orbitals brings, so the crystal may be unstable against one.", "The values with spin–orbit coupling rest on a further run, with no atom moved. All the others leave it out.", "The hull is built from a list of measured and predicted phases of these elements, in the same method. Most of those were relaxed by a learned potential and then loosely by DFT, which in a few left the potential's cell as it was.", "In our tests the cohesive energies of 22 transition metals missed by 0.4 eV per atom on average, and a compound carries its elements' errors in proportion.", "The states at the Fermi level are averaged over about 0.1 eV.", "A label such as Ga1 counts that element's sites, in the structure's order.", "The formation energy is relative to fcc Sr (ferromagnetic in r²SCAN, unlike the real metal; the moments lower that metal by about 8 meV per Sr atom), hcp Ru, fcc Ir and α-Ga.", "Our list of phases has no other structure of this formula, so none was compared."], "values": {"formation_energy_eV_per_atom": -0.384, "energy_above_hull_meV_per_atom": 109, "cohesive_energy_eV_per_atom": 4.49, "band_gap_eV": 0.0, "states_at_fermi_level_per_eV_per_atom": 0.48, "unenhanced_sommerfeld_coefficient_mJ_per_K2_per_mol_of_atoms": 1.14, "density_g_per_cm3": 8.87, "volume_Å3_per_atom": 17.81, "magnetic_order": "none", "formation_energy_with_spin_orbit_eV_per_atom": -0.378, "band_gap_with_spin_orbit_eV": 0.0, "states_at_fermi_level_with_spin_orbit_per_eV_per_atom": 0.49, "dimensions_of_bonding": 3, "is_polar": false, "nearest_neighbours_Å": {"Ir–Ga": 2.54, "Ru–Ga": 2.56, "Sr–Ga": 3.21}, "neighbours": {"Sr": "6 Ga at 3.21 Å", "Ru": "7 Ga (3 at 2.56, 3 at 2.57 and 1 at 2.70 Å) and 3 Ir at 3.00 Å", "Ir": "8 Ga (2 at 2.54 and 6 at 2.61 Å) and 6 Ru at 3.00 Å", "Ga1": "4 Ru (3 at 2.57 and 1 at 2.70 Å), 3 Ir at 2.61 Å and 3 Ga at 2.91 Å", "Ga2": "1 Ir at 2.54 Å, 3 Ru at 2.56 Å, 3 Ga at 2.91 Å and 3 Sr at 3.21 Å"}, "shortest_distances_of_other_pairs_Å": {"Sr–Ru": 3.77}, "lowest_mixture_of_other_formulas": [{"formula": "SrRu2Ga3", "space_group": "Cmcm", "share_of_atoms": 0.375, "formation_energy_eV_per_atom": -0.425, "structure_is_from": "OQMD"}, {"formula": "SrIr2Ga2", "space_group": "Fddd", "share_of_atoms": 0.312, "formation_energy_eV_per_atom": -0.674, "structure_is_by_analogy": true}, {"formula": "RuGa2", "space_group": "Fddd", "share_of_atoms": 0.281, "formation_energy_eV_per_atom": -0.439, "structure_is_from": "the Materials Project"}, {"formula": "Ru", "share_of_atoms": 0.031}], "energy_above_that_mixture_meV_per_atom": 109}, "structure": {"cell": {"a": 4.214, "c": 27.794}, "sites": [["Sr", "3a", 0, 0, 0], ["Ru", "6c", 0, 0, 0.2298], ["Ir", "3b", 0, 0, 0.5], ["Ga", "6c", 0, 0, 0.1328], ["Ga", "6c", 0, 0, 0.4087]], "relaxed_in": "r²SCAN", "before_relaxation": {"source": "a calculated one from the Alexandria database", "space_group": "R-3m", "cell": {"a": 4.259, "c": 27.812}, "sites": [["Sr", "3a", 0, 0, 0], ["Ru", "6c", 0, 0, 0.2304], ["Ir", "3b", 0, 0, 0.5], ["Ga", "6c", 0, 0, 0.1324], ["Ga", "6c", 0, 0, 0.4076]]}}, "notes_on_the_results": {"notes": ["No lower state came from starting with parallel or opposed spins."]}, "run_times": {"relaxation_and_ground_state": ["The learned potential PET-MAD, first guess at the structure, which DFT may not use (8 atoms): 11 s on 4 vCPUs (AMD EPYC).", "r²SCAN single point, 8 runs (8 atoms): from 6 s (338 k-points, light settings) to 20 s (338 k-points, spin-polarised, light settings) on 4 vCPUs (Intel Xeon), summing to 1.9 min.", "r²SCAN single point, 4 runs (16 atoms, spin-polarised, light settings): from 13 s (169 k-points) to 23 s (196 k-points) on 16 vCPUs, summing to 65 s.", "r²SCAN relaxation (8 atoms, 338 k-points, 5 steps): 8 s on 16 vCPUs (Intel Xeon).", "r²SCAN single point with band energies (8 atoms, 392 k-points, bands at 180 k-points): 8 s on 16 vCPUs (AMD EPYC).", "r²SCAN single point with density of states (8 atoms, 196 k-points, 1,568-point k-mesh for the density of states): 17 s on 4 vCPUs (Intel Xeon).", "r²SCAN+SOC single point with density of states (8 atoms, 196 k-points, 1,568-point k-mesh for the density of states): 25 s on 16 vCPUs (Intel Xeon).", "Together these used 38 vCPU-minutes."]}}